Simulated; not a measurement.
{"material": "amorphous Dy₁O₀.₉₁N₀.₃₉ on GaN", "family": "amorphous insulators on GaN and silicon carbide", "design": {"channel": "GaN", "host": "Dy", "guest": null, "share": 0.3, "nitrogen": 0.3}, "what": "one cell of amorphous Dy₁O₀.₉₁N₀.₃₉", "formula": "Dy43N17O39", "method": "Quenched from the melt with the learned potential PET-MAD, which also gave the vibrations, and relaxed with its cell in r²SCAN (our DFT code). The gap with vibrations is from one snapshot, so its difference from the gap at rest is noisy. A gap is at Γ. It passes over one filled level for every 20 anions, and up to as many empty ones that are spread over fewer than ten atoms. The optical permittivity is from r²SCAN in VASP.", "check_against_measurements": {"summary": "Barriers for holes were compared with 18 photoemission values from three groups, mostly of simple oxides on GaN. A change of insulator within one group's values was 0.63 eV off, against 1.03 eV for predicting no change, but among the metal oxides alone it was hardly better than predicting no change. Barriers for electrons failed the same check (1.6 eV off, no better than no change), and oxynitrides, the interface's own dipole and the other properties are unchecked.", "properties": {"barrier for holes": {"bar": "missed, with an error in a change of 0.63 eV, where 0.5 was allowed and predicting no change gives 1.03", "least_change_taken_as_resolved": "0.65 eV"}}, "failed": {"barrier for electrons": "an error in a change of 1.63 eV, against a bar of 0.50 and 1.60 for predicting no change"}}, "known_limit": "Against 12 measured cases on GaN and SiC, ten of this method's conduction edges were within about 0.8 eV, as often high as low. MgO's was about 3 eV too low, and that of an oxide of Al and Ti 1.5 eV too high. So a change in the barrier for electrons between insulators was no better than predicting none. Where our DFT code holds a lanthanide's 4f shell in the core, it uses pslibrary's PAW files with an added f projector. That projector was set by agreement with VASP, so a repeat in VASP isn't wholly independent.", "caveats": ["The learned potential treated Dy as Y. DFT has Dy with its 4f shell in the core, so the edges leave out any 4f levels.", "By our own rule, a cell is partly crystallised if its cations' strongest Bragg peak is over half a perfect crystal's. Glassy ones have 0.15 to 0.4 of it, and some lie between.", "The hybrid's gaps of these glasses can miss those of real films by about 2 eV either way. Silica's is 9.9 eV against a measured 8.9 (Afanas'ev and Stesmans, 2000), and MgO's barriers on GaN are 2.3 eV for holes and 0.1 for electrons, against a measured 1.2 and 2.8 (Supardan and colleagues, 2019)."], "quench_ps": 13.8, "partly_crystallised": false, "density_g_cm3": 8.14, "optical_permittivity_zz": 4.595, "gap_ev": {"r2scan": 2.366, "hse06": 3.045, "dielectric_dependent_pbe0": 3.524, "dielectric_dependent_pbe0_with_vibrations": 3.463}, "cations": {"Dy": {"anions_around": 5.465, "median_bond_angstrom": 2.282}}, "largest_force_left_ev_angstrom": 0.134, "structure_from_learned_potential": {"lattice_angstrom": [[11.823, 0.0, 0.0], [0.0, 11.823, 0.0], [0.0, 0.0, 11.823]], "sites_fractional": [["Dy", 0.7005, 0.3815, 0.5433], ["O", 0.9946, 0.3798, 0.8131], ["N", 0.2861, 0.2011, 0.9673], ["Dy", 0.1881, 0.0676, 0.0809], ["Dy", 0.9256, 0.0137, 0.9235], ["Dy", 0.8375, 0.6429, 0.6054], ["Dy", 0.1749, 0.0644, 0.6588], ["Dy", 0.4235, 0.3905, 0.322], ["O", 0.0232, 0.3049, 0.4472], ["N", 0.5561, 0.981, 0.0064], ["N", 0.3532, 0.9091, 0.255], ["Dy", 0.1812, 0.6658, 0.6188], ["N", 0.268, 0.3944, 0.2142], ["Dy", 0.8499, 0.5974, 0.1344], ["N", 0.3764, 0.6852, 0.6512], ["Dy", 0.909, 0.2115, 0.1173], ["Dy", 0.8928, 0.4116, 0.3483], ["N", 0.2049, 0.107, 0.2669], ["Dy", 0.0623, 0.7699, 0.101], ["Dy", 0.3464, 0.368, 0.0395], ["O", 0.7442, 0.4939, 0.2571], ["O", 0.1822, 0.6703, 0.2105], ["Dy", 0.7973, 0.6919, 0.8806], ["O", 0.9797, 0.5634, 0.2788], ["Dy", 0.4731, 0.0906, 0.6191], ["Dy", 0.1281, 0.2695, 0.8841], ["Dy", 0.5536, 0.6533, 0.5893], ["O", 0.316, 0.0258, 0.501], ["Dy", 0.5179, 0.3582, 0.8191], ["Dy", 0.3576, 0.6639, 0.8329], ["Dy", 0.6381, 0.3928, 0.1262], ["O", 0.1754, 0.4288, 0.9732], ["Dy", 0.606, 0.8843, 0.8061], ["O", 0.2963, 0.9518, 0.9837], ["Dy", 0.3773, 0.8444, 0.5454], ["Dy", 0.9034, 0.9499, 0.2202], ["O", 0.5471, 0.8972, 0.6223], ["Dy", 0.919, 0.1458, 0.4712], ["O", 0.5407, 0.2842, 0.9885], ["N", 0.8939, 0.5844, 0.7766], ["Dy", 0.6747, 0.1492, 0.3082], ["N", 0.7199, 0.5289, 0.9934], ["O", 0.675, 0.7032, 0.7327], ["N", 0.6813, 0.3503, 0.7294], ["O", 0.3436, 0.012, 0.7274], ["Dy", 0.753, 0.1636, 0.7278], ["Dy", 0.063, 0.5501, 0.8655], ["O", 0.7612, 0.2688, 0.4104], ["O", 0.1774, 0.6789, 0.8022], ["N", 0.2251, 0.7655, 0.4504], ["Dy", 0.5439, 0.6087, 0.0245], ["Dy", 0.8132, 0.4062, 0.8537], ["Dy", 0.1173, 0.4956, 0.1479], ["O", 0.728, 0.2375, 0.149], ["O", 0.0349, 0.947, 0.0667], ["Dy", 0.4005, 0.076, 0.8939], ["Dy", 0.1691, 0.9558, 0.3801], ["O", 0.9023, 0.123, 0.283], ["O", 0.0347, 0.9952, 0.7666], ["O", 0.0403, 0.8481, 0.287], ["O", 0.5828, 0.0829, 0.7804], ["N", 0.5067, 0.5098, 0.1953], ["O", 0.0407, 0.1585, 0.9993], ["O", 0.1576, 0.4871, 0.6059], ["O", 0.5557, 0.0686, 0.4446], ["O", 0.5575, 0.7452, 0.1675], ["Dy", 0.3399, 0.731, 0.3005], ["O", 0.8749, 0.2417, 0.6212], ["Dy", 0.6118, 0.617, 0.3206], ["Dy", 0.6849, 0.8784, 0.1229], ["O", 0.4262, 0.2649, 0.6848], ["Dy", 0.2838, 0.3487, 0.6051], ["N", 0.0522, 0.0153, 0.521], ["Dy", 0.1591, 0.2765, 0.3179], ["O", 0.9942, 0.7368, 0.5591], ["N", 0.8456, 0.7821, 0.123], ["O", 0.7924, 0.8893, 0.842], ["Dy", 0.4255, 0.8719, 0.0776], ["O", 0.7079, 0.7205, 0.4817], ["O", 0.8063, 0.0302, 0.0769], ["Dy", 0.0591, 0.6963, 0.3774], ["O", 0.4919, 0.7619, 0.9206], ["O", 0.56, 0.4981, 0.4703], ["O", 0.7978, 0.0037, 0.5632], ["N", 0.4298, 0.5046, 0.9078], ["Dy", 0.3895, 0.0874, 0.3289], ["N", 0.8176, 0.1928, 0.8965], ["N", 0.8557, 0.4803, 0.5238], ["Dy", 0.6641, 0.9057, 0.4715], ["O", 0.5107, 0.2356, 0.2667], ["N", 0.004, 0.609, 0.0275], ["Dy", 0.6649, 0.1379, 0.9949], ["O", 0.1606, 0.2455, 0.6906], ["O", 0.7179, 0.9546, 0.2938], ["Dy", 0.9941, 0.3822, 0.6212], ["O", 0.4869, 0.7412, 0.4283], ["O", 0.006, 0.3449, 0.2], ["Dy", 0.9461, 0.9114, 0.6297], ["O", 0.311, 0.2886, 0.4397]]}, "structure_after_r2scan": {"lattice_angstrom": [[12.023, -0.359, -0.116], [-0.359, 11.575, -0.325], [-0.116, -0.325, 11.527]], "sites_fractional": [["Dy", 0.6948, 0.3617, 0.5277], ["O", 0.9926, 0.3765, 0.8223], ["N", 0.27, 0.2156, 0.0014], ["Dy", 0.1644, 0.087, 0.095], ["Dy", 0.9208, 0.0194, 0.9057], ["Dy", 0.8215, 0.6348, 0.6063], ["Dy", 0.1812, 0.0752, 0.66], ["Dy", 0.4384, 0.4149, 0.3531], ["O", 0.0199, 0.3078, 0.4383], ["N", 0.5319, 0.0026, 0.0589], ["N", 0.3614, 0.9304, 0.3032], ["Dy", 0.2069, 0.6718, 0.636], ["N", 0.2666, 0.4646, 0.2371], ["Dy", 0.8537, 0.5882, 0.1201], ["N", 0.3696, 0.5923, 0.6726], ["Dy", 0.8999, 0.2003, 0.1198], ["Dy", 0.8919, 0.4149, 0.3431], ["N", 0.2122, 0.1349, 0.2823], ["Dy", 0.1415, 0.7899, 0.0034], ["Dy", 0.3446, 0.3939, 0.0557], ["O", 0.7469, 0.4925, 0.2529], ["O", 0.289, 0.709, 0.0826], ["Dy", 0.7979, 0.7011, 0.8788], ["O", 0.9845, 0.5723, 0.2787], ["Dy", 0.4645, 0.102, 0.6494], ["Dy", 0.1256, 0.2751, 0.8873], ["Dy", 0.5305, 0.6478, 0.5874], ["O", 0.3171, 0.0396, 0.5232], ["Dy", 0.5363, 0.3709, 0.8282], ["Dy", 0.3641, 0.6467, 0.8675], ["Dy", 0.6287, 0.3806, 0.128], ["O", 0.184, 0.4483, 0.9686], ["Dy", 0.6086, 0.8624, 0.7844], ["O", 0.2711, 0.9566, 0.0199], ["Dy", 0.3783, 0.851, 0.4678], ["Dy", 0.911, 0.909, 0.1752], ["O", 0.5271, 0.8528, 0.6089], ["Dy", 0.9245, 0.1314, 0.4503], ["O", 0.5294, 0.2602, 0.9763], ["N", 0.8858, 0.579, 0.7787], ["Dy", 0.6505, 0.1401, 0.3005], ["N", 0.7148, 0.4917, 0.9902], ["O", 0.6683, 0.6837, 0.7247], ["N", 0.6856, 0.3272, 0.7142], ["O", 0.3364, 0.0416, 0.7632], ["Dy", 0.756, 0.1497, 0.7103], ["Dy", 0.0571, 0.556, 0.8496], ["O", 0.7751, 0.2473, 0.3924], ["O", 0.1862, 0.7095, 0.8299], ["N", 0.2157, 0.755, 0.4607], ["Dy", 0.5729, 0.6197, 0.0339], ["Dy", 0.8146, 0.3947, 0.85], ["Dy", 0.1066, 0.5082, 0.138], ["O", 0.7197, 0.2256, 0.1463], ["O", 0.0245, 0.9281, 0.035], ["Dy", 0.3906, 0.0936, 0.9399], ["Dy", 0.1626, 0.9679, 0.3683], ["O", 0.9485, 0.0857, 0.2523], ["O", 0.045, 0.0036, 0.7677], ["O", 0.0491, 0.8428, 0.2698], ["O", 0.5936, 0.0568, 0.784], ["N", 0.5043, 0.5097, 0.1951], ["O", 0.0294, 0.1621, 0.9995], ["O", 0.1375, 0.5018, 0.6495], ["O", 0.5581, 0.0806, 0.4713], ["O", 0.5297, 0.7492, 0.1819], ["Dy", 0.3627, 0.643, 0.244], ["O", 0.8976, 0.215, 0.6196], ["Dy", 0.6295, 0.6286, 0.3207], ["Dy", 0.6582, 0.8889, 0.1305], ["O", 0.4259, 0.2813, 0.6983], ["Dy", 0.2935, 0.3906, 0.6373], ["N", 0.0524, 0.0097, 0.514], ["Dy", 0.1651, 0.3098, 0.329], ["O", 0.9736, 0.7375, 0.5696], ["N", 0.7699, 0.7432, 0.0911], ["O", 0.8041, 0.88, 0.8051], ["Dy", 0.3978, 0.8806, 0.1233], ["O", 0.7063, 0.729, 0.4739], ["O", 0.7975, 0.0094, 0.0589], ["Dy", 0.0435, 0.7161, 0.3977], ["O", 0.5167, 0.7581, 0.9114], ["O", 0.5775, 0.4934, 0.4705], ["O", 0.7985, 0.0001, 0.5635], ["N", 0.4453, 0.5023, 0.9332], ["Dy", 0.3819, 0.1193, 0.3614], ["N", 0.8173, 0.1848, 0.8888], ["N", 0.8491, 0.4678, 0.5225], ["Dy", 0.662, 0.9129, 0.4756], ["O", 0.5113, 0.2579, 0.2951], ["N", 0.0162, 0.6343, 0.0243], ["Dy", 0.6606, 0.126, 0.979], ["O", 0.1692, 0.2593, 0.6997], ["O", 0.7132, 0.96, 0.3014], ["Dy", 0.9883, 0.378, 0.6206], ["O", 0.4665, 0.6862, 0.4074], ["O", 0.0082, 0.3511, 0.19], ["Dy", 0.9435, 0.9144, 0.6309], ["O", 0.3092, 0.3273, 0.4571]]}, "run_times": ["r²SCAN and HSE06 on the channel's crystal in our DFT code (4 atoms): 11 s on 16 vCPUs (Intel Xeon).", "melt, quench and vibrations of the glass with PET-MAD, 6 runs (99 atoms): 1,450 to 2,124 s each on 4 vCPUs (AMD EPYC).", "r²SCAN relaxation of the glass in our DFT code, 6 runs (99 atoms): 302 to 860 s each on 16 vCPUs (Intel Xeon).", "levels of the glass in our DFT code, once with HSE06 and twice with dielectric-dependent PBE0, 6 runs (99 atoms): 347 to 723 s each on 16 vCPUs (Intel Xeon).", "melt and quench of the insulator on the channel with PET-MAD, 10 runs (282 atoms): 694 to 2,727 s each on 16 vCPUs (AMD EPYC, Intel Xeon).", "r²SCAN relaxation of the stack in our DFT code, 10 runs (372 atoms): 492 to 1,086 s each on 16 vCPUs (Intel Xeon)."]}